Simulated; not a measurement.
{"formula": "Mg4NF5", "space_group": "C2/m", "property": "large polarons", "method": {"name": "r²SCAN, by Fröhlich's model and Feynman's solution of it, from the band masses, the Born charges and the vibrations at Γ", "program": "dft", "known_error": "In our tests on six simple semiconductors and halides, the electrons' coupling lay within 20% of the value that follows from measurements in five (listed by Devreese, arXiv:cond-mat/0004497) and was half of it in CuCl (whose measured phonon we took from memory), and holes, edges of d or f bands and compounds of Pb, Bi or Po weren't tested."}, "notes": ["Masses are in electron masses, at the polar phonons' energy from each band edge, and α is the Fröhlich coupling. The model leaves out short-range forces, which can trap a carrier whatever its α.", "The remaining notes are on the crystal's structure and ground state.", "The gap of a halide in r²SCAN is typically 25 to 35% too narrow, by our tests."], "structure": {"cell": {"a": 12.768, "b": 3.092, "c": 5.915, "beta": 106.16}, "sites": [["Mg", "4i", 0.1694, 0, 0.1277], ["Mg", "4i", 0.4976, 0, 0.2349], ["N", "2a", 0, 0, 0], ["F", "2c", 0, 0, 0.5], ["F", "4i", 0.3259, 0, 0.1243], ["F", "4i", 0.3325, 0, 0.668]], "relaxed_in": "r²SCAN", "starting_structure": "a calculated one from the Alexandria database"}, "values": {"electron_frohlich_coupling": 3.93, "electron_polaron_binding_meV": 207, "electron_polaron_mass_m_e": 1.2, "hole_frohlich_coupling": null, "hole_polaron_binding_meV": null, "hole_polaron_mass_m_e": null, "mean_longitudinal_polar_phonon_meV": 50}, "ground_state": {"method": "r²SCAN", "program": "dft", "energy_above_hull_meV_per_atom": 93, "magnetic_order": "none"}, "notes_on_the_results": {"notes": ["ε∞ is 2.36 and ε₀ is 11.7, and 1/ε∞ − 1/ε₀, as a mean over directions, is 0.323. The longitudinal polar modes that screen most lie between 11 and 87 meV. One mean stands for them only roughly.", "Electrons, at Γ: the conductivity mass is 0.47, and α uses ⟨√m⟩² = 0.47. Summed over the polar modes, α is 3.93, and with a mean phonon of 50 meV the length √(ħ/2mω) is 12.8 Å. The polaron is bound by 207 meV, and its mass is 1.2.", "Holes, at Γ: the conductivity mass is 1.2, and α uses ⟨√m⟩² = 3.9. Summed over the polar modes, α is 9.69, and with a mean phonon of 56 meV the length √(ħ/2mω) is 4.2 Å. The polaron is bound by 722 meV, and its mass is 8200. With the band's anisotropy, the coupling is taken to add to the polaron's mass as α = 24.56 would in a round band. By direction and band, the masses run from about 0.35 to 190 or more, so one mass stands for them only roughly. The polaron's binding and mass are unsure, since so strongly coupled a carrier may well trap itself and hop, which a large polaron's model doesn't describe. None of these numbers for the holes counts as a value, since in some directions their band turns back short of the energy at which its mass is fitted, which can make the conductivity mass several times too light."]}, "run_times": {"this_property": ["r²SCAN DFPT Γ-point phonons, permittivity and Born charges with their ground state (10 atoms, 135 k-points, further k-points of its own for the field's response): 63 s on 16 vCPUs (Intel Xeon).", "r²SCAN single point with band energies (10 atoms, 96 k-points, bands at 105 k-points): 13 s on 4 vCPUs (Intel Xeon).", "Together these used 18 vCPU-minutes."]}}